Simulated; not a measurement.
{"formula": "KNb8O14", "space_group": "Pbam", "property": "magnetic ground state among collinear orders", "method": {"name": "r²SCAN", "program": "dft", "known_error": "On oxides and halides that come out as metals without a U in our tests, it told rightly whether a magnet has a net moment or is an antiferromagnet in 25 of 44, and gave moments to 32 of 38 that have no magnetic order. Its competing phases and elements may have used any of our builds. Put on one zero, their energies agreed within 0.13 meV per atom in nine of ten, but about one magnetic run in fifty ended in another state."}, "notes": ["The moments are spins alone, and a site's is that within a sphere whose radius is about 0.4 of its atom's shortest bond.", "A label such as Nb1 counts that element's sites, in the structure's order.", "Without a U, r²SCAN can turn an insulating oxide or halide with moments into a metal.", "r²SCAN can give a metal moments that are too large, or that the real one lacks, and can choose the wrong order."], "caution": "Some of these results are doubtful; see the notes after them.", "values": {"magnetic_order": "ferromagnetic", "kind_of_order_is_decided_in_this_method": false, "net_moment_μB_per_formula_unit": 0.99, "magnetisation_T": 0.041, "site_moments_μB": {"Nb1": 0.05, "Nb3": 0.06, "O2": 0.03}, "spin_polarisation_at_fermi_level_percent": -68, "list_of_orders": [{"order": "parallel spins", "energy_meV_per_magnetic_atom": 0}, {"order": "no moments", "energy_meV_per_magnetic_atom": 6.5}]}, "structure": {"cell": {"a": 9.353, "b": 10.275, "c": 5.913}, "sites": [["K", "2a", 0, 0, 0], ["Nb", "4g", 0.1211, 0.3331, 0], ["Nb", "4h", 0.1137, 0.8389, 0.5], ["Nb", "8i", 0.1264, 0.5761, 0.2338], ["O", "2b", 0, 0, 0.5], ["O", "2d", 0, 0.5, 0.5], ["O", "4g", 0.2458, 0.157, 0], ["O", "4h", 0.2313, 0.6775, 0.5], ["O", "8i", 0.0056, 0.7517, 0.2503], ["O", "8i", 0.2462, 0.9103, 0.2543]], "relaxed_in": "r²SCAN", "starting_structure": "a calculated one from the Materials Project"}, "ground_state": {"method": "r²SCAN", "program": "dft", "energy_above_hull_meV_per_atom": 0}, "notes_on_the_results": {"notes": ["By their coarse meshes of k-points, the list's energies can be several meV off.", "The polarisation is averaged over about 0.1 eV, and is negative since it favours the minority spin.", "The magnetic order is undecided, since the lowest states are too close to rank with confidence. One of them has no moments, and the values are for another. The pairs that O bridges at over 140° are Nb–O–Nb at 4.24 Å (180°).", "No state is clearly lower than this one, of those found from 11 collinear starts. The list's distances and energies, per magnetic atom, are from rougher runs with fewer k-points, on the structure relaxed from parallel spins. With the two compared states relaxed and with the full k-points, the best other state lies 3.7 meV per magnetic atom higher. One rougher run, whose opposed spins are slight within the atomic spheres, ended 1.4 meV per magnetic atom above parallel spins, and isn't counted among the other states. The atoms that count as magnetic here are 3/4 of the Nb.", "The majority spin has a gap of 0.37 eV, with the Fermi level within 0.05 eV of its lower edge."]}}